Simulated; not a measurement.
{"formula": "CaPtSn2", "space_group": "P2_1/m", "property": "electric field gradients and quadrupole couplings", "method": {"name": "r²SCAN", "program": "dft", "known_error": "These runs use's own PAW data, which differ from the ground state's."}, "notes": ["The gradients are for atoms at rest. Vzz is the tensor's principal value of largest size. A coupling is the size of eQVzz/h, for the isotope's tabulated quadrupole moment Q (Stone, IAEA, INDC(NDS)-0833, 2021). A site's number counts its element's sites in the structure's order.", "Spin–orbit coupling is left out, which can move the gradients at and beside Pt and Sn. In our tests it moved some heavy elements' by next to nothing, and Bi's in Bi₂Se₃ by over half.", "We haven't compared a gradient at Pt with measurement, so the known error doesn't cover it."], "caution": "Some of these results are doubtful; see the notes after them.", "structure": {"cell": {"a": 4.514, "b": 4.476, "c": 9.904, "beta": 99.06}, "sites": [["Ca", "2e", 0.1579, 0.25, 0.2296], ["Pt", "2e", 0.3068, 0.25, 0.6539], ["Sn", "2e", 0.3747, 0.25, 0.9211], ["Sn", "2e", 0.7521, 0.25, 0.5003]], "relaxed_in": "r²SCAN", "starting_structure": "a calculated one from the Alexandria database"}, "values": {"sites": {"Ca": {"Vzz_1e21_V_per_m2": 1.67, "asymmetry": 0.02, "isotope": "43Ca", "quadrupole_coupling_size_MHz": 1.65, "highest_NQR_line_MHz": 0.354}, "Pt": {"Vzz_1e21_V_per_m2": -9.64, "asymmetry": 0.08, "Vzz_axis": "towards a neighbouring Sn"}, "Sn1": {"Vzz_1e21_V_per_m2": -16.5, "asymmetry": 0.35}, "Sn2": {"Vzz_1e21_V_per_m2": -11.7, "asymmetry": 0.0}}}, "ground_state": {"method": "r²SCAN", "program": "dft", "energy_above_hull_meV_per_atom": 43, "magnetic_order": "none"}, "notes_on_the_results": {"notes": ["By Löwdin's projections in the DFT code, Pt's d orbitals hold 9.10 electrons, and dxy + dx²−y² − (dxz + dyz)/2 − dz² is −0.02, with z along the axis of Vzz. These counts move charge from anions to cations, so they compare only between sites with like neighbours, and to about 0.03 electron. A positive imbalance makes Vzz more positive, but uneven p orbitals, which aren't counted, often outweigh it.", "The gradient at Pt is what is left of large parts that cancel.", "At Ca, Sn1 and Sn2, a coarser mesh of k-points may change the gradient by up to a quarter, or by 0.04 × 10²¹ V/m² where it is small.", "The remaining notes are on the crystal's structure and ground state.", "Another structure of this formula, one built by analogy with a form of CaPdSn₂, in space group Cmcm, lies 36 meV per atom below the crystal."]}, "run_times": {"this_property": ["r²SCAN single point with electric field gradients (8 atoms, 2,100 k-points): 99 s on 16 vCPUs (Intel Xeon).", "r²SCAN single point with electric field gradients on a coarser k-mesh as a check (8 atoms, 960 k-points): 93 s on 4 vCPUs (Intel Xeon).", "r²SCAN single point (8 atoms, 432 k-points): 21 s on 16 vCPUs (Intel Xeon).", "Together these used 38 vCPU-minutes."]}}